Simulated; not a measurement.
{"formula": "Nb2PdPt6", "space_group": "C2/m", "property": "electric field gradients and quadrupole couplings", "method": {"name": "r²SCAN", "program": "our DFT code", "known_error": "These runs use's own PAW data, which differ from the ground state's."}, "notes": ["The gradients are for atoms at rest. Vzz is the tensor's principal value of largest size. A coupling is the size of eQVzz/h, for the isotope's tabulated quadrupole moment Q (Stone, IAEA, INDC(NDS)-0833, 2021). A site's number counts its element's sites in the structure's order.", "Spin–orbit coupling is left out, which can move the gradients at and beside Pt. In our tests it moved some heavy elements' by next to nothing, and Bi's in Bi₂Se₃ by over half."], "caution": "Some of these results are doubtful; see the notes after them.", "values": {"sites": {"Nb": {"Vzz_1e21_V_per_m2": -1.93, "asymmetry": 0.81, "isotope": "93Nb", "quadrupole_coupling_size_MHz": 15.0, "highest_NQR_line_MHz": 2.36}, "Pd": {"Vzz_1e21_V_per_m2": -7.44, "asymmetry": 0.35, "isotope": "105Pd", "quadrupole_coupling_size_MHz": 119, "highest_NQR_line_MHz": 34.8}, "Pt1": {"Vzz_1e21_V_per_m2": -12.9, "asymmetry": 0.64, "Vzz_axis": "towards a neighbouring Pt"}, "Pt2": {"Vzz_1e21_V_per_m2": 6.28, "asymmetry": 0.86, "Vzz_axis": "at 46° to its shortest bond (to Nb)"}, "Pt3": {"Vzz_1e21_V_per_m2": 5.57, "asymmetry": 0.2, "Vzz_axis": "along its bonds to Nb and Pt"}}}, "structure": {"cell": {"a": 12.003, "b": 3.904, "c": 6.325, "beta": 108.53}, "sites": [["Nb", "4i", 0.4396, 0, 0.6734], ["Pd", "2a", 0, 0, 0], ["Pt", "4i", 0.1023, 0, 0.6638], ["Pt", "4i", 0.22, 0, 0.3366], ["Pt", "4i", 0.3354, 0, 0.9953]], "relaxed_in": "r²SCAN", "starting_structure": "a calculated one from the Alexandria database"}, "ground_state": {"method": "r²SCAN", "program": "our DFT code", "energy_above_hull_meV_per_atom": 68, "magnetic_order": "none"}, "notes_on_the_results": {"notes": ["By Löwdin's projections in our DFT code, Pt1's d orbitals hold 8.92 electrons, and dxy + dx²−y² − (dxz + dyz)/2 − dz² is −0.03, with z along the axis of Vzz; Pt2's d orbitals hold 8.94 electrons, and dxy + dx²−y² − (dxz + dyz)/2 − dz² is 0.00, with z along the axis of Vzz; Pt3's d orbitals hold 8.93 electrons, and dxy + dx²−y² − (dxz + dyz)/2 − dz² is +0.07, with z along the axis of Vzz. These counts move charge from anions to cations, so they compare only between sites with like neighbours, and to about 0.03 electron. A positive imbalance makes Vzz more positive, but uneven p orbitals, which aren't counted, often outweigh it.", "The gradient at Pd, Pt1, Pt2 and Pt3 is what is left of large parts that cancel. In our repeats of gradients over 0.3 × 10²¹ V/m² that passed our other checks, our DFT code's and VASP's sizes differed by over a quarter at 3 of 36 sites of Pd.", "At Nb and Pd, a coarser mesh of k-points may change the gradient by up to a quarter, or by 0.04 × 10²¹ V/m² where it is small.", "We haven't compared a gradient at Pt1, Pt2 and Pt3 with measurement, so the known error doesn't cover it.", "Where the asymmetry is near 1, Vzz's sign and axis say little."]}, "run_times": {"this_property": ["Our DFT code, r²SCAN single point with electric field gradients (9 atoms, 3,087 k-points): 2.0 min on 16 vCPUs (Intel Xeon).", "Our DFT code, r²SCAN single point with electric field gradients on a coarser k-mesh as a check (9 atoms, 1,470 k-points): 2.6 min on 4 vCPUs (Intel Xeon).", "Our DFT code, r²SCAN single point (9 atoms, 640 k-points): 18 s on 16 vCPUs (AMD EPYC).", "Together these used 47 vCPU-minutes."]}}